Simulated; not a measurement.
{"formula": "Mg2NiO3", "space_group": "P-3m1", "property": "magnetic ground state among collinear orders", "method": {"name": "r²SCAN+U (U = 2.4 eV on Ni)", "program": "dft", "known_error": "On oxides and halides with a U in our tests, it told rightly whether a magnet has a net moment or is an antiferromagnet in 158 of 184, missed measured ordered moments by 0.3 μB on average, and gave an order to 10 of 11 that really have none. Its competing phases and elements may have used one too. Put on one zero, their energies agreed within 0.13 meV per atom in nine of ten, but about one magnetic run in fifty ended in another state."}, "notes": ["The moments are spins alone, and a site's is that within a sphere whose radius is about 0.4 of its atom's shortest bond.", "A label such as O2 counts that element's sites, in the structure's order.", "In our tests on oxides of divalent Mn or Ni, the gap in r²SCAN with a U was mostly too narrow, by up to 1.8 eV."], "caution": "Some of these results are doubtful; see the notes after them.", "structure": {"cell": {"a": 2.975, "c": 7.231}, "sites": [["Mg", "2d", "1/3", "2/3", 0.3321], ["Ni", "1a", 0, 0, 0], ["O", "1b", 0, 0, 0.5], ["O", "2d", "1/3", "2/3", 0.8319]], "relaxed_in": "r²SCAN+U (U = 2.4 eV on Ni)", "starting_structure": "a calculated one from the Open Quantum Materials Database"}, "values": {"magnetic_order": "ferromagnetic", "kind_of_order_is_decided_in_this_method": false, "net_moment_μB_per_formula_unit": 2.0, "magnetisation_T": 0.42, "site_moments_μB": {"Ni": 1.69, "O2": 0.13}, "list_of_orders": [{"order": "spins opposed in none of the Ni–Ni pairs at 2.98 Å and all at 7.23 Å", "energy_meV_per_magnetic_atom": -0.1}, {"order": "spins opposed in none of the Ni–Ni pairs at 2.98 Å and half at 7.23 Å", "energy_meV_per_magnetic_atom": -0.1}, {"order": "parallel spins", "energy_meV_per_magnetic_atom": 0}, {"order": "spins opposed in 1/3 of the Ni–Ni pairs at 2.98 Å and none at 7.23 Å", "energy_meV_per_magnetic_atom": 3.8}]}, "ground_state": {"method": "r²SCAN+U", "program": "dft", "energy_above_hull_meV_per_atom": 12}, "notes_on_the_results": {"notes": ["By their coarse meshes of k-points, the list's energies can be several meV off.", "Another structure of this formula, one from OQMD in space group Immm, lies 9 meV per atom below the crystal.", "The magnetic order is undecided, since the lowest states are too close to rank with confidence. One of them has opposed spins and no net moment, and the values are for another.", "No state is clearly lower than this one, of those found from eight collinear starts. The list's distances and energies, per Ni, are from rougher runs with fewer k-points, on the structure relaxed from parallel spins. With the full k-points, and relaxed only where that promised a gain, the best other state lies 0.1 meV per Ni lower. That is so slight that parallel spins are shown by convention. The gap depends on the order: in r²SCAN+U and on the same k-points, another state, with opposed spins and no net moment, has a gap that is 0.08 eV wider. The list leaves out further states, from +8.9 up."]}}